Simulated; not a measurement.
{"formula": "MgGeSb2", "space_group": "I-42d", "property": "self-trapping of a carrier as a small polaron", "of": {"carrier": "electron"}, "method": {"name": "r²SCAN+rVV10 supercell at one k-point, searched from several distortions in PBEsol, with the carrier's self-interaction avoided by taking its energy from an orbital of the distorted, neutral cell and its forces from a run with a twentieth of it", "program": "VASP 6.6.1, with our DFT code for the permittivities", "known_error": "In 34 cases in oxides and halides, of which only three were free holes, it agreed with measurement on whether a carrier traps itself."}, "notes": ["A starting distortion around a single atom was calculated for Ge, and for no other element.", "The values leave out spin–orbit coupling.", "The remaining notes are on the crystal's structure and ground state.", "Without spin–orbit coupling, a narrow gap in r²SCAN+rVV10 of a compound of Sb, Te, Hg or Tl can be too wide as well as too narrow.", "With spin–orbit coupling a gap in r²SCAN+rVV10 is usually too narrow, so it needn't be nearer the real one than the gap without."], "values": {"trapping_energy_eV": 0.0}, "structure": {"cell": {"a": 6.41, "c": 12.089}, "sites": [["Mg", "4a", 0, 0, 0], ["Ge", "4b", 0, 0, 0.5], ["Sb", "8d", 0.2717, 0.25, 0.125]], "relaxed_in": "r²SCAN+rVV10", "starting_structure": "a calculated one from the Alexandria database"}, "ground_state": {"method": "r²SCAN+rVV10", "program": "our DFT code", "energy_above_hull_meV_per_atom": 94, "magnetic_order": "none"}, "notes_on_the_results": {"notes": ["The supercell has 48 atoms, and its images lie 11.8 Å apart. In that cell, at one mean-value k-point, away from Γ, VASP relaxed one starting distortion with PBEsol, in which it never bound the electron, and then that one with r²SCAN+rVV10. In r²SCAN+rVV10, at that k-point, the undistorted cell's lowest empty orbital is 57% on Sb and 39% on Ge, counting only what lies within spheres about the atoms, which would miss much of it if it is s-like.", "No self-trapped electron was found. From the likeliest starting structure it spread too far to count as localised in both functionals, even when the forces that it exerts on the atoms were artificially increased. So the trapping energy is given as 0. A large polaron, wider than the cell, isn't ruled out."]}, "run_times": {"this_property": ["Our DFT code, r²SCAN single point, 2 runs (8 atoms): 8 s (36 k-points) and 11 s (147 k-points) on 4 vCPUs (AMD EPYC).", "Our DFT code, r²SCAN single point with band energies, 2 runs (8 atoms, 5×5×5 k-mesh): 9 s (bands at 7 k-points) and 21 s (bands at 61 k-points) on 4 vCPUs (AMD EPYC).", "Our DFT code, r²SCAN DFPT Γ-point phonons, permittivity and Born charges with their ground state (8 atoms, 147 k-points, further k-points of its own for the field's response): 59 s on 16 vCPUs (AMD EPYC)."]}}